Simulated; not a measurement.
{"formula": "Ir2NiSi", "space_group": "I4/mcm", "property": "magnetic ground state among collinear orders", "method": {"name": "r²SCAN", "program": "dft", "known_error": "On metals of V to Ni other than oxides and halides in our tests, it told rightly whether a magnet has a net moment or is an antiferromagnet in 82 of 96, made strong magnets' net moments 14% too large on average, and gave moments to 13 of 22 that have no magnetic order. Its competing phases and elements may have used any of our builds. Put on one zero, their energies agreed within 0.13 meV per atom in nine of ten, but about one magnetic run in fifty ended in another state."}, "notes": ["The moments are spins alone, and a site's is that within a sphere whose radius is about 0.4 of its atom's shortest bond.", "The values with spin–orbit coupling rest on a further run, with no atom moved and the spins started along c. All the others leave it out.", "Moments that are too large can reverse the polarisation's sign, as they do in iron.", "In our tests r²SCAN made most magnetic metals' net moments too large, a few by over half. A weak moment can be several times too large, and even a large one may not be real."], "caution": "Some of these results are doubtful; see the notes after them.", "values": {"magnetic_order": "ferromagnetic", "kind_of_order_is_decided_in_this_method": true, "net_moment_μB_per_formula_unit": 0.52, "magnetisation_T": 0.12, "site_moments_μB": {"Ir": 0.09, "Ni": 0.4}, "spin_polarisation_at_fermi_level_percent": -16, "with_spin_orbit": {"sizes_of_spin_moments_μB": {"Ni": 0.39}, "net_spin_moment_μB_per_formula_unit": 0.51}, "without_it_on_the_same_k_points": {"sizes_of_spin_moments_μB": {"Ni": 0.41}, "net_spin_moment_μB_per_formula_unit": 0.54}, "list_of_orders": [{"order": "parallel spins", "energy_meV_per_magnetic_atom": 0}, {"order": "spins opposed in all of the Ni–Ni pairs at 3.69 Å", "energy_meV_per_magnetic_atom": 4.6}, {"order": "no moments", "energy_meV_per_magnetic_atom": 10.5}]}, "structure": {"cell": {"a": 5.223, "c": 7.585}, "sites": [["Ir", "8h", 0.1878, 0.6878, 0], ["Ni", "4a", 0, 0, 0.25], ["Si", "4b", 0, 0.5, 0.25]], "relaxed_in": "r²SCAN", "starting_structure": "a calculated one, made by putting other elements into a structure from the Materials Project or the Crystallography Open Database and relaxing it with the learned potential PET-OMat"}, "ground_state": {"method": "r²SCAN", "program": "dft", "energy_above_hull_meV_per_atom": 2}, "notes_on_the_results": {"notes": ["By their coarse meshes of k-points, the list's energies can be several meV off.", "The polarisation is averaged over about 0.1 eV, and is negative since it favours the minority spin.", "DFT often gives a metal weak moments that the real one lacks, so this one's may not be real.", "This is the lowest state found from nine collinear starts. The list's distances and energies, per Ni, are from rougher runs with fewer k-points, on the structure relaxed from parallel spins. With the full k-points, and relaxed only where that promised a gain, the best other state lies 5.9 meV per Ni higher."]}}